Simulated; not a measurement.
{"formula": "RaLuSi4N7", "space_group": "P6_3mc", "property": "electric field gradients and quadrupole couplings", "method": {"name": "r²SCAN", "program": "dft", "known_error": "In our tests on 74 crystals, 83 quadrupole couplings of various elements lay typically 10% from the measured ones, and within 25% four times in five, though small ones can be far off."}, "notes": ["The gradients are for atoms at rest. Vzz is the tensor's principal value of largest size. A coupling is the size of eQVzz/h, for the isotope's tabulated quadrupole moment Q (Stone, IAEA, INDC(NDS)-0833, 2021). A site's number counts its element's sites in the structure's order.", "Spin–orbit coupling is left out, which can move the gradients at and beside Lu. In our tests it moved some heavy elements' by next to nothing, and Bi's in Bi₂Se₃ by over half.", "We haven't compared a gradient at Ra with measurement, so the known error doesn't cover it.", "The remaining notes are on the crystal's structure and ground state.", "Nearly all the compounds of Ra from which the hull is built are copies of like elements' compounds, so a missing competing phase is likelier than usual.", "The gap in r²SCAN is typically 20 to 30% too narrow, by our tests."], "structure": {"cell": {"a": 6.047, "c": 9.846}, "sites": [["Ra", "2b", "1/3", "2/3", 0], ["Lu", "2b", "1/3", "2/3", 0.3743], ["Si", "2a", 0, 0, 0.4522], ["Si", "6c", 0.1744, 0.8256, 0.6844], ["N", "2a", 0, 0, 0.2606], ["N", "6c", 0.1537, 0.8463, 0.5112], ["N", "6c", 0.4885, 0.5115, 0.7382]], "relaxed_in": "r²SCAN", "starting_structure": "a guess, made by putting other elements into another crystal's structure, with its cell estimated from like compounds, by learned potentials and a fit to DFT's volumes"}, "values": {"sites": {"Ra": {"Vzz_1e21_V_per_m2": -0.57, "asymmetry": 0.0}, "Lu": {"Vzz_1e21_V_per_m2": -2.52, "asymmetry": 0.0, "isotope": "175Lu", "quadrupole_coupling_size_MHz": 213, "highest_NQR_line_MHz": 45.6}, "Si1": {"Vzz_1e21_V_per_m2": 4.27, "asymmetry": 0.0}, "Si2": {"Vzz_1e21_V_per_m2": 5.78, "asymmetry": 0.26}, "N1": {"Vzz_1e21_V_per_m2": -0.54, "asymmetry": 0.0, "Vzz_axis": "along c (towards a neighbouring Si)", "isotope": "14N", "quadrupole_coupling_size_MHz": 0.269, "highest_NQR_line_MHz": 0.202}, "N2": {"Vzz_1e21_V_per_m2": 3.05, "asymmetry": 0.56, "Vzz_axis": "at 48° to its shortest bond (to Si)", "isotope": "14N", "quadrupole_coupling_size_MHz": 1.51, "highest_NQR_line_MHz": 1.34}, "N3": {"Vzz_1e21_V_per_m2": 3.65, "asymmetry": 0.52, "Vzz_axis": "at right angles to c", "isotope": "14N", "quadrupole_coupling_size_MHz": 1.8, "highest_NQR_line_MHz": 1.59}}}, "ground_state": {"method": "r²SCAN", "program": "dft", "energy_above_hull_meV_per_atom": 0, "magnetic_order": "none"}, "notes_on_the_results": {"notes": ["By Löwdin's projections, N1's p orbital along the axis of Vzz holds 1.47 electrons, and the two across it 1.46 each on average; N2's p orbital along the axis of Vzz holds 1.41 electrons, and the two across it 1.56 each on average; N3's p orbital along the axis of Vzz holds 1.39 electrons, and the two across it 1.56 each on average. These counts move charge from anions to cations, so they compare only between sites with like neighbours, and to about 0.03 electron. In our tests an imbalance of under 0.2 electron followed the gradient poorly."]}, "run_times": {"this_property": ["r²SCAN single point with electric field gradients (26 atoms, 144 k-points): 62 s on 4 vCPUs (Intel Xeon).", "r²SCAN single point (26 atoms, 144 k-points): 77 s on 4 vCPUs (Intel Xeon).", "Together these used 9.3 vCPU-minutes."]}}